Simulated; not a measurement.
{"formula": "La2MgPd5", "space_group": "I4mm", "property": "optical response and colour of a metal", "method": {"name": "r²SCAN", "program": "dft", "known_error": "In our tests on 21 metals, its reflectance near 633 nm missed the measured one by 4 percentage points in the median, but by 19 to 28 in copper, TiN and AuAl₂, and in an earlier test by 38 in VN."}, "notes": ["The spectrum is that of independent particles, without local fields or spin–orbit coupling. The free electrons' damping isn't calculated, but taken as 0.1 eV. The transitions between bands are smeared by 0.1 eV, and their lifetimes, which would smooth peaks and dips, are left out.", "A reflectance is a flat surface's at normal incidence, and the colour is that of its mirror reflection in daylight. They and ε are means over polarisations. The film is free-standing and has that mean ε, and the sunlight is AM1.5G. The sphere is far smaller than the wavelength, and a value for a range is a mean over photon energy. The dip is the lowest clear local minimum from 390 to 750 nm, and its place is only rough.", "r²SCAN misplaces the f levels of La, so the transitions from or to them are unreliable.", "The lowest plasmon is taken as the first energy at which ε₁ rises through zero with an ε₂ under 2, or under 5 if that zero is sharp. The strongest peak of energy loss can lie far higher. Over 8 eV ε₁ often grazes zero, so the plasmon can be many eV wide, and another zero could have counted. Its energy hasn't been tested against measurement."], "structure": {"cell": {"a": 6.381, "c": 8.011}, "sites": [["La", "4b", 0, 0.5, 0], ["Mg", "2a", 0, 0, 0.1787], ["Pd", "2a", 0, 0, 0.506], ["Pd", "8c", 0.2181, 0.2181, 0.7609]], "relaxed_in": "r²SCAN", "starting_structure": "a calculated one from the Alexandria database"}, "values": {"unscreened_plasma_energy_of_free_electrons_eV": 3.05, "least_unscreened_plasma_energy_over_polarisations_eV": 2.85, "polarisation_of_plasmon_and_onset": "none, as they are those of the mean ε", "lowest_plasmon_eV": 10.78, "interband_onset_eV": null, "reflectance_percent": {"450 nm": 43, "550 nm": 45, "633 nm": 50, "650 nm": 51}, "permittivity_at_633_nm": {"ε1": -0.65, "ε2": 14}, "dip_in_reflectance": {"wavelength_nm": 390, "reflectance_percent": 41}, "interband_ε2": {"0.5 eV": 49, "0.75 eV": 32, "1 eV": 33, "1.25 eV": 30, "1.5 eV": 24, "2 eV": 13, "3 eV": 12, "5 eV": 9.6}, "plasmonic_quality_−ε1/ε2_at_633_nm": 0.05, "colour_CIELAB": {"L*": 73, "a*": 2, "b*": 2, "C*": 3}, "sunlight_absorbed_by_an_opaque_piece_percent": 46, "daylight_through_a_10_nm_film_percent": 33, "width_of_hyperbolic_range_eV": 0.0, "absorption_of_a_small_sphere_in_water_um2_per_um3": {"400 to 700 nm": 17, "700 to 1350 nm": 5.6}, "mean_interband_ε2_from_800_to_2500_nm": 32}, "ground_state": {"method": "r²SCAN", "program": "dft", "energy_above_hull_meV_per_atom": 106, "magnetic_order": "none"}, "notes_on_the_results": {"notes": ["The free electrons' plasma energy is 3.05 eV (3.2 across c and 2.8 along c). The mean ε₁ first rises through zero at 0.77 eV, but with an ε₂ of 33 that is too damped to count as a plasmon. The lowest zero that is sharp, or has little loss, is the plasmon at 10.78 eV.", "The mean ε₂ of the transitions between bands is already over 1 at 0.3 eV, the lowest energy that is looked at, so no onset is given. A clear window, in which it stays under 1 just above the plasmon, is looked for only where the plasmon lies under 5 eV.", "At 633 nm, by axis, ε is −2.7 + 12i across c and 3.4 + 16i along c. Depending on the polarisation, it reflects 51% across c and 47% along c, a contrast of 4 points.", "The absorption of a small sphere of it in water has no strong, clear peak between 0.5 and 5 eV, but rises to 54 μm² per μm³ by 5 eV. The sphere's plasmon needs ε₁ near −3.5 and a small ε₂.", "From 0.96 eV to 1.45 eV, ε₁ is negative for one polarisation and positive for another, and that is the widest of several such stretches. But to count as hyperbolic it has to be larger in size than ε₂ in both, and no such range is 0.05 eV wide. Within that stretch it comes nearest at 1.36 eV, where ε is −4.0 + 28i across c and 4.2 + 30i along c."]}, "run_times": {"this_property": ["r²SCAN single point with independent-particle optics (8 atoms, 7×7×7 k-mesh, 160 bands, k·p interpolation between the k-points): 80 s on 4 vCPUs (AMD EPYC)."]}}